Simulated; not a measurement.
{"material": "amorphous Sn₄₆Zn₂₂In₁₆W₁₆ oxide", "family": "amorphous oxide semiconductors", "design": {"base": "Sn", "second": "W", "second_percent": 16, "third": "Zn", "third_percent": 22, "fourth": "In", "fourth_percent": 16}, "nominal_atomic_percent": {"In": 5.59, "O": 65.03, "Sn": 16.08, "W": 5.59, "Zn": 7.69}, "method": "One cell of this glass, which learned potentials quenched from the melt and DFT then relaxed. One cell's values scatter about the glass's. Springs kept the hot anions from pairing. So fast a quench leaves more disorder than a real glass has, and the composition may really crystallise or unmix. VASP then calculated the cells in r²SCAN+rVV10 at one k-point, without spin. A cell counts as relaxed if no force is over 0.15 eV/Å. A learned potential proposes how the ions follow a strain or a field, and directions in which it slides are pinned. That can leave one cell's modulus a fifth too high. The moduli are Voigt's averages, an upper bound. Neighbours are counted within 1.32 times the cation's usual distance to its three nearest anions, and their means are over the cations. The mean bond length averages each kind of bond's median. The formation energy is from the elements' crystals and molecules, whose runs had their own cutoff and k-meshes, with no correction. The electrons' responses are plain r²SCAN's. The spectrum is of independent electrons on a finer mesh, with the empty bands raised by HSE06's shift. Tauc's line is fitted where α is 30,000 to 200,000 per cm, and no gap is given where it ends well below the cells' lowest transitions. The index is at 633 nm, from ε∞ in a finite field, with that spectrum's dispersion.", "check_against_measurements": {"summary": "Against measurements on dense films and bulk glasses of oxides and oxynitrides, this method's mean error, and its root-mean-square error in a change, were: density 1% low and 5% (45 cases); Young's modulus 18% low and 21% (29 cases); index 1% high and 3% (34 cases); dielectric constant κ 3% low and 37% (76 cases); Tauc gap 13% low and 23% (31 cases, and 1 with no value). Over amorphous materials of all sorts, they were 1% high and 2% for 50 bond lengths, and 1% high and 13% for 53 coordination numbers. No formation energy or thermal conductivity was compared.", "properties": {"density": {"bar": "met", "least_change_taken_as_resolved": "12%"}, "Young's modulus": {"bar": "missed, with an error in a change of 21% (23% among films), against a bar of 11% and 64% for predicting no change", "least_change_taken_as_resolved": "26%"}, "refractive index": {"bar": "missed, with an error in a change of 4.1% among films, against a bar of 3.5% and 19% for predicting no change", "least_change_taken_as_resolved": "7%"}, "dielectric constant κ": {"bar": "missed, with an error in a change of 37% (45% among films), against a bar of 15% and 90% for predicting no change", "least_change_taken_as_resolved": "57%"}, "mean bond length": {"bar": "missed, with an error in a change of 2.7% among films, against a bar of 2% and 22% for predicting no change", "least_change_taken_as_resolved": "4%"}, "mean coordination number": {"bar": "missed, with an error in a change of 13% (15% among films), against a bar of 10% and 69% for predicting no change", "least_change_taken_as_resolved": "17%"}}}, "atoms_in_the_cell": {"In": 6, "O": 64, "Sn": 16, "W": 5, "Zn": 8}, "density_g_per_cm3": 6.587, "youngs_modulus_gpa": 101.075, "mean_coordination": 5.429, "mean_bond_length_angstrom": 2.041, "formation_energy_ev_per_atom": -1.827, "bulk_modulus_gpa": 77.825, "shear_modulus_gpa": 39.374, "failures": [], "structure_from_the_learned_potential": {"cubic_cell_side_angstrom": 10.88, "positions_angstrom": {"In": [[6.43, 5.076, 0.6], [3.753, 9.942, 10.185], [9.327, 5.494, 8.717], [1.365, 0.184, 1.407], [10.132, 1.344, 4.501], [8.581, 10.493, 2.079]], "O": [[3.948, 3.243, 3.725], [3.768, 9.799, 5.236], [1.249, 7.274, 0.587], [4.317, 5.574, 1.376], [2.886, 6.485, 4.227], [6.995, 9.699, 5.441], [0.642, 1.686, 7.701], [2.325, 0.786, 3.286], [5.847, 3.389, 10.447], [1.241, 2.017, 10.801], [5.863, 1.389, 2.975], [8.196, 5.05, 7.072], [5.089, 8.936, 8.814], [9.468, 8.886, 0.972], [3.469, 7.346, 6.838], [7.918, 0.873, 0.526], [0.477, 10.824, 5.334], [0.118, 5.708, 4.928], [5.415, 0.577, 9.623], [6.74, 3.044, 5.16], [2.764, 7.798, 9.41], [0.523, 2.968, 4.544], [2.852, 10.751, 8.46], [10.804, 3.555, 1.396], [4.268, 8.295, 0.758], [8.335, 1.131, 3.585], [1.824, 4.655, 2.312], [7.236, 9.157, 2.994], [2.059, 4.885, 10.387], [6.094, 6.953, 7.311], [9.382, 3.555, 9.68], [10.487, 3.902, 7.2], [2.486, 4.682, 6.537], [9.913, 7.062, 9.949], [9.943, 6.218, 2.41], [4.8, 9.937, 2.78], [5.199, 7.36, 3.348], [7.079, 6.998, 1.469], [7.456, 1.568, 8.473], [5.525, 3.335, 7.547], [7.598, 6.837, 4.636], [9.936, 0.96, 9.676], [3.431, 0.379, 0.886], [0.207, 9.543, 8.292], [6.649, 9.335, 0.486], [8.032, 3.423, 1.394], [4.634, 6.099, 9.604], [3.015, 2.031, 6.158], [1.382, 9.891, 10.566], [6.299, 4.68, 2.787], [7.543, 6.029, 9.95], [4.991, 5.081, 5.339], [8.105, 9.157, 9.134], [3.425, 3.0, 1.131], [1.302, 8.327, 5.422], [9.073, 1.47, 6.337], [8.95, 4.175, 3.872], [5.347, 1.011, 6.043], [9.62, 8.978, 3.704], [0.535, 6.684, 7.763], [10.334, 0.889, 1.864], [9.161, 8.336, 6.312], [3.566, 2.516, 9.185], [1.319, 9.238, 2.606]], "Sn": [[7.35, 10.824, 9.747], [7.308, 2.893, 3.232], [9.522, 2.277, 8.105], [3.995, 1.556, 2.433], [8.105, 7.836, 10.657], [4.71, 3.054, 5.648], [3.15, 6.634, 0.174], [1.356, 3.108, 6.445], [0.989, 0.34, 9.096], [10.841, 7.914, 2.042], [4.322, 5.273, 3.398], [0.019, 4.571, 3.252], [0.739, 7.941, 9.372], [1.961, 9.947, 4.377], [9.448, 2.288, 0.458], [1.661, 6.427, 6.041]], "W": [[4.66, 7.314, 8.237], [1.799, 3.608, 0.712], [5.686, 8.584, 2.036], [5.269, 2.421, 9.103], [8.216, 8.52, 4.84]], "Zn": [[4.061, 7.872, 4.962], [7.188, 1.462, 6.369], [7.997, 5.894, 2.943], [5.639, 10.746, 4.451], [3.704, 0.275, 6.836], [10.826, 9.257, 6.462], [6.644, 5.437, 6.154], [9.456, 4.786, 5.728]]}}, "structure_relaxed_by_dft": {"cubic_cell_side_angstrom": 10.841, "positions_angstrom": {"In": [[6.398, 5.071, 0.575], [3.754, 9.897, 10.14], [9.327, 5.494, 8.677], [1.354, 0.176, 1.419], [10.104, 1.345, 4.443], [8.521, 10.464, 2.091]], "O": [[3.937, 3.218, 3.697], [3.781, 9.752, 5.226], [1.247, 7.238, 0.605], [4.295, 5.541, 1.353], [2.844, 6.457, 4.195], [6.972, 9.666, 5.471], [0.641, 1.697, 7.697], [2.332, 0.778, 3.287], [5.822, 3.353, 10.436], [1.216, 1.973, 10.751], [5.861, 1.39, 2.943], [8.158, 4.971, 7.083], [5.095, 8.906, 8.776], [9.427, 8.869, 0.983], [3.468, 7.294, 6.815], [7.87, 0.883, 0.532], [0.49, 10.81, 5.32], [0.106, 5.7, 4.9], [5.394, 0.574, 9.556], [6.71, 3.071, 5.145], [2.769, 7.777, 9.369], [0.551, 2.96, 4.5], [2.829, 10.706, 8.438], [10.783, 3.523, 1.394], [4.239, 8.259, 0.766], [8.273, 1.127, 3.599], [1.836, 4.636, 2.281], [7.213, 9.106, 3.024], [2.043, 4.866, 10.311], [6.113, 6.917, 7.273], [9.396, 3.561, 9.645], [10.464, 3.898, 7.144], [2.484, 4.656, 6.506], [9.883, 7.055, 9.934], [9.898, 6.184, 2.377], [4.792, 9.93, 2.771], [5.168, 7.322, 3.328], [7.047, 6.986, 1.458], [7.428, 1.611, 8.432], [5.468, 3.356, 7.524], [7.575, 6.786, 4.642], [9.856, 0.948, 9.634], [3.416, 0.367, 0.869], [0.187, 9.529, 8.274], [6.62, 9.315, 0.494], [8.008, 3.433, 1.379], [4.634, 6.064, 9.574], [3.004, 2.002, 6.129], [1.348, 9.837, 10.543], [6.265, 4.673, 2.765], [7.514, 6.019, 9.893], [4.952, 5.082, 5.307], [8.079, 9.137, 9.091], [3.416, 2.967, 1.108], [1.295, 8.308, 5.43], [9.061, 1.457, 6.3], [8.929, 4.139, 3.856], [5.334, 1.018, 6.029], [9.598, 8.946, 3.717], [0.53, 6.647, 7.76], [10.288, 0.885, 1.896], [9.136, 8.276, 6.322], [3.512, 2.507, 9.167], [1.338, 9.195, 2.609]], "Sn": [[7.347, 10.818, 9.686], [7.276, 2.9, 3.213], [9.483, 2.296, 8.06], [3.993, 1.526, 2.415], [8.077, 7.82, 10.614], [4.676, 3.057, 5.627], [3.131, 6.602, 0.162], [1.355, 3.081, 6.407], [0.975, 0.357, 9.091], [10.798, 7.889, 2.055], [4.283, 5.251, 3.37], [0.028, 4.558, 3.23], [0.742, 7.936, 9.349], [1.97, 9.907, 4.381], [9.411, 2.289, 0.45], [1.648, 6.403, 6.023]], "W": [[4.676, 7.274, 8.199], [1.795, 3.588, 0.682], [5.663, 8.556, 2.024], [5.222, 2.421, 9.069], [8.186, 8.481, 4.848]], "Zn": [[4.064, 7.815, 4.951], [7.174, 1.475, 6.326], [7.964, 5.875, 2.929], [5.629, 10.698, 4.452], [3.703, 0.255, 6.825], [10.771, 9.266, 6.443], [6.631, 5.376, 6.114], [9.397, 4.77, 5.697]]}}, "run_times": ["melt and quench on the learned potential PET-MAD-S 1.6 (with VASP's single points, to correct its pressure), 6 runs (98 to 103 atoms): 2,028 to 5,580 s each on 16 vCPUs (AMD EPYC, Intel Xeon).", "r²SCAN+rVV10 relaxation in VASP, 6 runs (98 to 103 atoms): 1,021 to 11,107 s each on 16 vCPUs (AMD EPYC, Intel Xeon).", "r²SCAN response to a field in VASP, 4 runs (98 to 103 atoms): 2,226 to 4,685 s each on 16 vCPUs (AMD EPYC, Intel Xeon).", "r²SCAN+rVV10 force constants in VASP, 4 runs (98 to 103 atoms): 2,169 to 3,736 s each on 16 vCPUs (AMD EPYC).", "r²SCAN+rVV10 elastic constants in VASP, 6 runs (98 to 103 atoms): 2,611 to 5,868 s each on 16 vCPUs (AMD EPYC, Intel Xeon).", "HSE06 levels in VASP, 4 runs (98 to 103 atoms): 318 to 419 s each on 16 vCPUs (AMD EPYC, Intel Xeon).", "r²SCAN optical spectrum in VASP, 4 runs (98 to 103 atoms): 1,824 to 2,475 s each on 16 vCPUs (AMD EPYC, Intel Xeon)."]}